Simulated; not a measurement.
{"formula": "Pd3Ag2Se2", "space_group": "C2/m", "property": "relaxed structure and formation energy", "method": {"name": "r²SCAN", "program": "dft", "known_error": "On compounds other than oxides and halides in our tests, it missed measured formation enthalpies by 0.06 eV per atom and volumes by 1.6% on average. Its competing phases and elements may have used any of our builds. Put on one zero, their energies agreed within 0.13 meV per atom in nine of ten, but about one magnetic run in fifty ended in another state."}, "notes": ["A learned potential took the relaxation's first steps, and DFT finished it. No distortion of lower symmetry was looked for, except any that an order of spins or orbitals brings, so the crystal may be unstable against one.", "The hull is built from a list of measured and predicted phases of these elements, in the same method. Most of those were relaxed by a learned potential and then loosely by DFT, which in a few left the potential's cell as it was.", "In our tests the cohesive energies of 22 transition metals missed by 0.4 eV per atom on average, and a compound carries its elements' errors in proportion.", "The states at the Fermi level are averaged over about 0.1 eV.", "A label such as Pd1 counts that element's sites, in the structure's order.", "The formation energy is relative to fcc Pd (ferromagnetic in r²SCAN, unlike the real metal; the moments lower that metal by about 10 meV per Pd atom), fcc Ag and trigonal Se.", "Our list of phases has no other structure of this formula, so none was compared."], "values": {"formation_energy_eV_per_atom": -0.157, "energy_above_hull_meV_per_atom": 101, "cohesive_energy_eV_per_atom": 3.46, "band_gap_eV": 0.0, "states_at_fermi_level_per_eV_per_atom": 0.38, "unenhanced_sommerfeld_coefficient_mJ_per_K2_per_mol_of_atoms": 0.9, "density_g_per_cm3": 9.29, "volume_Å3_per_atom": 17.7, "magnetic_order": "none", "dimensions_of_bonding": 3, "is_polar": false, "nearest_neighbours_Å": {"Pd–Se": 2.51, "Pd–Ag": 2.8}, "neighbours": {"Pd1": "4 Se at 2.55 Å, 2 Pd at 2.83 Å and 4 Ag at 3.01 Å", "Pd2": "3 Se (1 at 2.51 and 2 at 2.69 Å), 4 Ag (2 at 2.80 and 2 at 2.88 Å) and 3 Pd (1 at 2.83 and 2 at 2.96 Å)", "Ag": "6 Pd (2 at 2.80, 2 at 2.88 and 2 at 3.01 Å), 1 Ag at 2.89 Å and 4 Se (1 at 2.90, 2 at 3.08 and 1 at 3.11 Å)", "Se": "5 Pd (1 at 2.51, 2 at 2.55 and 2 at 2.69 Å) and 4 Ag (1 at 2.90, 2 at 3.08 and 1 at 3.11 Å)"}, "lowest_mixture_of_other_formulas": [{"formula": "Pd17Se15", "space_group": "Pm-3m", "share_of_atoms": 0.61, "formation_energy_eV_per_atom": -0.375, "structure_is_from": "the Materials Project"}, {"formula": "PdAg3", "space_group": "P4/mmm", "share_of_atoms": 0.354, "formation_energy_eV_per_atom": -0.075, "structure_is_by_analogy": true}, {"formula": "Pd4Ag5", "space_group": "C2/m", "share_of_atoms": 0.037, "formation_energy_eV_per_atom": -0.076, "structure_is_from": "Alexandria"}], "energy_above_that_mixture_meV_per_atom": 101}, "structure": {"cell": {"a": 11, "b": 3.617, "c": 6.812, "beta": 113.91}, "sites": [["Pd", "2a", 0, 0, 0], ["Pd", "4i", 0.1354, 0, 0.4532], ["Ag", "4i", 0.4143, 0, 0.2739], ["Se", "4i", 0.3292, 0, 0.8121]], "relaxed_in": "r²SCAN", "before_relaxation": {"source": "a calculated one from the Alexandria database", "space_group": "C2/m", "cell": {"a": 11.941, "b": 3.24, "c": 7.068, "beta": 113.09}, "sites": [["Pd", "2a", 0, 0, 0], ["Pd", "4i", 0.1371, 0, 0.4377], ["Ag", "4i", 0.4183, 0, 0.2789], ["Se", "4i", 0.3193, 0, 0.8124]]}}, "notes_on_the_results": {"notes": ["Through its 4 Se, Pd1 shares edges with 4 Pd and 6 Ag, and corners with 8 Pd (Pd–Se–Pd 122 to 131°) and 4 Ag. Through its 3 Se, Pd2 shares edges with 3 Pd and 1 Ag, and corners with 6 Pd (Pd–Se–Pd 84 to 131°) and 10 Ag. Through its 4 Se, Ag shares edges with 4 Pd and 3 Ag, and corners with 12 Pd and 6 Ag (Ag–Se–Ag 72 to 139°).", "No lower state came from starting with parallel spins."]}, "run_times": {"relaxation_and_ground_state": ["The learned potential PET-MAD, first guess at the structure, which DFT may not use (7 atoms): 16 s on 4 vCPUs (AMD EPYC).", "r²SCAN single point, 4 runs (7 atoms): from 21 s (288 k-points, light settings) to 35 s (80 k-points, spin-polarised) on 4 vCPUs (Intel Xeon), summing to 2.0 min.", "r²SCAN single point (7 atoms, 800 k-points): 8 s on 16 vCPUs (AMD EPYC).", "r²SCAN relaxation, 2 runs (7 atoms): 13 s (384 k-points, 10 steps) and 17 s (300 k-points, 4 steps) on 16 vCPUs.", "r²SCAN single point with band energies (7 atoms, 450 k-points, bands at 488 k-points): 36 s on 16 vCPUs (Intel Xeon).", "Together these used 29 vCPU-minutes."]}}